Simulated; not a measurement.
{"formula": "SrMgZn", "space_group": "P4/nmm", "property": "optical response and colour of a metal", "method": {"name": "r²SCAN", "program": "dft", "known_error": "In our tests on 21 metals, its reflectance near 633 nm missed the measured one by 4 percentage points in the median, but by 19 to 28 in copper, TiN and AuAl₂, and in an earlier test by 38 in VN."}, "notes": ["The spectrum is that of independent particles, without local fields or spin–orbit coupling. The free electrons' damping isn't calculated, but taken as 0.1 eV. The transitions between bands are smeared by 0.1 eV, and their lifetimes, which would smooth peaks and dips, are left out.", "A reflectance is a flat surface's at normal incidence, and the colour is that of its mirror reflection in daylight. They and ε are means over polarisations. The film is free-standing and has that mean ε, and the sunlight is AM1.5G. The sphere is far smaller than the wavelength, and a value for a range is a mean over photon energy.", "The lowest plasmon is taken as the first energy at which ε₁ rises through zero with an ε₂ under 2, or under 5 if that zero is sharp. The strongest peak of energy loss can lie far higher. Over 8 eV ε₁ often grazes zero, so the plasmon can be many eV wide, and another zero could have counted. Its energy hasn't been tested against measurement."], "caution": "The crystal's structure or ground state is in some doubt; see the notes after the results.", "structure": {"origin_choice": 2, "cell": {"a": 4.563, "c": 8.089}, "sites": [["Sr", "2c", 0.25, 0.25, 0.3428], ["Mg", "2a", 0.75, 0.25, 0], ["Zn", "2c", 0.25, 0.25, 0.782]], "relaxed_in": "r²SCAN", "starting_structure": "a guess, made by putting other elements into another crystal's structure, and relaxing or resizing it with learned potentials"}, "values": {"unscreened_plasma_energy_of_free_electrons_eV": 4.96, "least_unscreened_plasma_energy_over_polarisations_eV": 2.66, "polarisation_of_plasmon_and_onset": "across c", "lowest_plasmon_eV": 10.3, "interband_onset_eV": null, "reflectance_percent": {"450 nm": 57, "550 nm": 70, "633 nm": 71, "650 nm": 73}, "permittivity_at_633_nm": {"ε1": -10, "ε2": 9.5}, "interband_ε2": {"0.5 eV": 44, "0.75 eV": 27, "1 eV": 20, "1.25 eV": 30, "1.5 eV": 19, "2 eV": 9.1, "3 eV": 6.0, "5 eV": 2.5}, "plasmonic_quality_−ε1/ε2_at_633_nm": 1.1, "colour_CIELAB": {"L*": 87, "a*": -4, "b*": 10, "C*": 11}, "sunlight_absorbed_by_an_opaque_piece_percent": 28, "daylight_through_a_10_nm_film_percent": 40, "width_of_hyperbolic_range_eV": 0.0, "absorption_of_a_small_sphere_in_water_um2_per_um3": {"400 to 700 nm": 34, "700 to 1350 nm": 3.9}, "mean_interband_ε2_from_800_to_2500_nm": 26}, "ground_state": {"method": "r²SCAN", "program": "dft", "energy_above_hull_meV_per_atom": 3, "magnetic_order": "none"}, "notes_on_the_results": {"notes": ["The free electrons' plasma energy is 4.96 eV (5.8 across c and 2.7 along c). The plasmon is given for light polarised across c, where the crystal conducts best. With the transitions between bands, the lowest plasmon lies at 10.30 eV, where that polarisation's ε₁ rises through zero and ε₂, with the free electrons' part, is 0.39.", "Up to 8 eV, the mean ε₂ of the transitions between bands has a local peak of 33 at 1.3 eV. For light polarised across c, the ε₂ of the transitions between bands is already over 1 at 0.3 eV, the lowest energy that is looked at, so no onset is given. A clear window, in which it stays under 1 just above the plasmon, is looked for only where the plasmon lies under 5 eV.", "At 633 nm, by axis, ε is −11 + 7.0i across c and −9.2 + 14i along c. Depending on the polarisation, it reflects 75% across c and 64% along c, a contrast of 11 points.", "The absorption of a small sphere of it in water has no strong, clear peak between 0.5 and 5 eV, but rises to 155 μm² per μm³ by 5 eV. The sphere's plasmon needs ε₁ near −3.5 and a small ε₂.", "From 0.41 eV to 1.25 eV, ε₁ is negative for one polarisation and positive for another. But to count as hyperbolic it has to be larger in size than ε₂ in both, and no such range is 0.05 eV wide. Within that stretch it comes nearest at 0.64 eV, where ε is −100 + 35i across c and 21 + 47i along c.", "The remaining notes are on the crystal's structure and ground state.", "Learned potentials relaxed some other structures of this formula and put them higher, and DFT didn't calculate them, so one may still be lower."]}, "run_times": {"this_property": ["r²SCAN single point with independent-particle optics (6 atoms, 384 k-points, 57 empty bands): 3.3 min on 4 vCPUs (AMD EPYC)."]}}